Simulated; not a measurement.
{"formula": "Sc8C2N3", "space_group": "C2/m", "property": "relaxed structure and formation energy", "method": {"name": "r²SCAN", "program": "dft", "known_error": "On compounds other than oxides and halides in our tests, it missed measured formation enthalpies by 0.06 eV per atom and volumes by 1.6% on average. Its competing phases and elements may have used any of our builds. Put on one zero, their energies agreed within 0.13 meV per atom in nine of ten, but about one magnetic run in fifty ended in another state."}, "notes": ["A learned potential took the relaxation's first steps, and DFT finished it. No distortion of lower symmetry was looked for, except any that an order of spins or orbitals brings, so the crystal may be unstable against one.", "The hull is built from a list of measured and predicted phases of these elements, in the same method. Most of those were relaxed by a learned potential and then loosely by DFT, which in a few left the potential's cell as it was.", "In our tests the cohesive energies of 22 transition metals missed by 0.4 eV per atom on average, and a compound carries its elements' errors in proportion.", "The states at the Fermi level are averaged over about 0.1 eV.", "A label such as Sc1 counts that element's sites, in the structure's order.", "The formation energy is relative to hcp Sc (ferromagnetic in r²SCAN, unlike the real metal; the moments lower that metal by about 40 meV per Sc atom), graphite and N₂ molecules.", "Our list of phases has no other structure of this formula, so none was compared."], "structure": {"cell": {"a": 11.286, "b": 6.529, "c": 5.632, "beta": 109.16}, "sites": [["Sc", "4i", 0.117, 0, 0.7409], ["Sc", "4i", 0.3793, 0, 0.28], ["Sc", "8j", 0.1252, 0.2398, 0.2626], ["C", "4i", 0.2517, 0, 0.5038], ["N", "2a", 0, 0, 0], ["N", "4h", 0, 0.2503, 0.5]], "relaxed_in": "r²SCAN", "before_relaxation": {"source": "a calculated one from the Alexandria database", "space_group": "C2/m", "cell": {"a": 11.317, "b": 6.549, "c": 5.648, "beta": 109.19}, "sites": [["Sc", "4i", 0.1172, 0, 0.7412], ["Sc", "4i", 0.3789, 0, 0.2789], ["Sc", "8j", 0.1252, 0.2399, 0.2624], ["C", "4i", 0.2516, 0, 0.5039], ["N", "2a", 0, 0, 0], ["N", "4h", 0, 0.2505, 0.5]]}}, "values": {"formation_energy_eV_per_atom": -1.261, "energy_above_hull_meV_per_atom": 23, "cohesive_energy_eV_per_atom": 6.02, "band_gap_eV": 0.0, "states_at_fermi_level_per_eV_per_atom": 0.31, "unenhanced_sommerfeld_coefficient_mJ_per_K2_per_mol_of_atoms": 0.73, "density_g_per_cm3": 3.61, "volume_Å3_per_atom": 15.08, "magnetic_order": "none", "dimensions_of_bonding": 3, "is_polar": false, "nearest_neighbours_Å": {"Sc–C": 2.2, "Sc–N": 2.22}, "neighbours": {"Sc1": "3 N (2 at 2.25 and 1 at 2.27 Å), 1 C at 2.33 Å and 12 Sc at 3.10 to 3.48 Å", "Sc2": "1 C at 2.20 Å, 2 N at 2.22 Å and 12 Sc at 3.02 to 3.48 Å", "Sc3": "2 N at 2.24 and 2.29 Å, 2 C at 2.25 and 2.31 Å and 12 Sc at 3.10 to 3.48 Å", "C": "6 Sc at 2.20 to 2.33 Å", "N1": "6 Sc (2 at 2.27 and 4 at 2.29 Å)", "N2": "6 Sc (2 at 2.22, 2 at 2.24 and 2 at 2.25 Å)"}, "lowest_mixture_of_other_formulas": [{"formula": "Sc6N5", "space_group": "C2/m", "share_of_atoms": 0.508, "formation_energy_eV_per_atom": -2.002, "structure_is_from": "Alexandria"}, {"formula": "Sc2C", "space_group": "R-3m", "share_of_atoms": 0.462, "formation_energy_eV_per_atom": -0.579, "structure_is_by_analogy": true}, {"formula": "Sc", "share_of_atoms": 0.031}], "energy_above_that_mixture_meV_per_atom": 23}, "notes_on_the_results": {"notes": ["Through its 1 C and 3 N, Sc1 shares edges with 5 Sc, and corners with 10 Sc (Sc–N/C–Sc 93 to 180°). Through its 1 C and 2 N, Sc2 shares edges with 3 Sc, and corners with 9 Sc (Sc–C/N–Sc 93 to 180°). Through its 2 C and 2 N, Sc3 shares edges with 5 Sc, and corners with 10 Sc (Sc–C/N–Sc 93 to 180°).", "The relaxed crystal is itself among the listed phases, one from Alexandria.", "No lower state came from starting with parallel spins."]}, "run_times": {"relaxation_and_ground_state": ["The learned potential PET-MAD, first guess at the structure, which DFT may not use (13 atoms): 16 s on 4 vCPUs (AMD EPYC).", "r²SCAN single point, 2 runs (13 atoms): 9 s (48 k-points, spin-polarised) and 12 s (180 k-points, light settings) on 4 vCPUs (AMD EPYC).", "r²SCAN single point, 3 runs (13 atoms): from 9 s (180 k-points, spin-polarised, light settings) to 12 s (480 k-points) on 16 vCPUs (AMD EPYC), summing to 31 s.", "r²SCAN relaxation (13 atoms, 216 k-points, 5 steps): 13 s on 16 vCPUs (AMD EPYC).", "r²SCAN single point with band energies (13 atoms, 216 k-points, bands at 297 k-points): 15 s on 16 vCPUs (AMD EPYC).", "Together these used 18 vCPU-minutes."]}}